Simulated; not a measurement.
{"formula": "YMg6Zn6", "space_group": "Immm", "property": "plasma frequency and Fermi velocity", "method": {"name": "r²SCAN", "program": "The DFT code and BoltzTraP2 26.3.1", "known_error": "In our tests on 28 metals, its plasma frequencies missed the measured ones by 13% in the median and were mostly too high, most of all in the magnets Fe and FeSn, at 1.7 and 2.6 times the measured."}, "notes": ["BoltzTraP2 interpolated the bands from 2702 irreducible k-points. The sums over the Fermi surface are at 300 K, without spin–orbit coupling. The plasma frequency is Drude's, unscreened. All electrons are taken to have one mean free path λ, which isn't calculated. Correlations that make electrons heavier are left out."], "structure": {"cell": {"a": 5.326, "b": 9.359, "c": 9.505}, "sites": [["Y", "2a", 0, 0, 0], ["Mg", "4g", 0, 0.3479, 0], ["Mg", "4h", 0, 0.3037, 0.5], ["Mg", "4i", 0, 0, 0.3456], ["Zn", "4j", 0.5, 0, 0.2214], ["Zn", "8k", 0.25, 0.25, 0.25]], "relaxed_in": "r²SCAN", "starting_structure": "a calculated one from the Alexandria database"}, "values": {"plasma_frequency_eV": 4.97, "rms_fermi_velocity_1e5_m_per_s": 8.42, "resistivity_times_mean_free_path_1e-16_ohm_m2": 17.9, "lowest_plasma_frequency_eV": 4.07, "highest_plasma_frequency_eV": 6.03, "resistivity_times_mean_free_path_along_best_axis_1e-16_ohm_m2": 12.9, "resistivity_times_mean_free_path_along_worst_axis_1e-16_ohm_m2": 24.6}, "ground_state": {"method": "r²SCAN", "program": "dft", "energy_above_hull_meV_per_atom": 8, "magnetic_order": "none"}, "notes_on_the_results": {"notes": ["The plasma frequency is 6.03 eV along a, 4.62 along b and 4.07 along c, with a root mean square of 4.97. On their own k-mesh, these sums have 0.24 states per eV and atom at the Fermi level.", "The resistivity times λ is 12.9 × 10⁻¹⁶ Ω m² along a, 20.4 along b and 24.6 along c, with a harmonic mean of 17.9."]}, "run_times": {"this_property": ["r²SCAN single point with band energies, 10 runs (13 atoms, 180 k-points): from 9 s (bands at 59 k-points) to 41 s (bands at 1,351 k-points) on 16 vCPUs (AMD EPYC), summing to 4.0 min.", "BoltzTraP2, band interpolation and Boltzmann transport, 5 runs (13 atoms): from 8 s (5 bands, 59 irreducible k-points) to 54 s (6 bands, 2,702 irreducible k-points) on 4 vCPUs (AMD EPYC), summing to 95 s.", "Together these used 70 vCPU-minutes."]}}